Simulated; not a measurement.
{"formula": "InPS4", "space_group": "I-4", "property": "elastic stiffness", "method": {"name": "r²SCAN, from the stresses under strains of about 1% with the atoms relaxed, at 0 K", "program": "dft", "known_error": "In our tests of r²SCAN on semiconductors and insulators without moments, the bulk modulus was typically 6% from the measured one (167 crystals), and the shear modulus 4%, mostly too high (57)."}, "notes": ["The constants are the independent ones, in Voigt's notation, with x along a and y in the plane of a and b.", "The first three moduli are a polycrystal's, as Hill's means of Reuss's and Voigt's bounds, and they give the sound speeds and the Debye temperature. The hydrostatic bulk modulus is a single crystal's, in the limit of zero pressure. The minimum conductivity is Cahill's estimate of what vibrations alone would carry in the same solid fully disordered, at high temperature, and isn't the crystal's.", "An elastically stable crystal can still have unstable vibrations.", "The remaining notes are on the crystal's structure and ground state.", "The gap in r²SCAN is typically 20 to 30% too narrow, by our tests."], "caution": "The crystal's structure or ground state is in some doubt; see the notes after the results.", "structure": {"cell": {"a": 5.757, "c": 9.043}, "sites": [["In", "2a", 0, 0, 0], ["P", "2c", 0, 0.5, 0.25], ["S", "8g", 0.1953, 0.2688, 0.3693]], "relaxed_in": "r²SCAN", "starting_structure": "a measured one from the Crystallography Open Database"}, "values": {"bulk_modulus_GPa": 22.0, "shear_modulus_GPa": 13.1, "young_modulus_GPa": 32.9, "poisson_ratio": 0.25, "elastically_stable": true, "elastic_constants_GPa": {"C11": 38.0, "C12": 5.1, "C13": 20.6, "C33": 35.1, "C44": 20.3, "C66": 12.6, "C16": 1.5}, "density_g_per_cm3": 3.04, "hydrostatic_bulk_modulus_GPa": 21.5, "bulk_modulus_bounds_GPa": [21.5, 22.6], "shear_modulus_bounds_GPa": [11.3, 15.0], "universal_anisotropy_index": 1.7, "bulk_over_shear_modulus": 1.68, "young_moduli_along_x_y_z_GPa": [23.9, 23.9, 15.4], "linear_compressibilities_along_x_y_z_per_TPa": [21.8, 21.8, 2.86], "longitudinal_sound_speed_km_per_s": 3.61, "transverse_sound_speed_km_per_s": 2.08, "mean_sound_speed_km_per_s": 2.31, "debye_temperature_K": 235, "minimum_lattice_thermal_conductivity_W_per_m_K": 0.51}, "measured": ["The measured elastic constants are C₁₁ = 43.8 GPa, C₁₂ = 8.9 GPa, C₁₃ = 26.6 GPa, C₃₃ = 40.7 GPa, C₄₄ = 22.8 GPa and C₆₆ = 13.6 GPa, by Brillouin scattering, on a single crystal (quoted by Dahame et al., Materials Science-Poland, 2016).", "Crystals usually soften as they warm, so a modulus that is measured at room temperature tends to lie below the true one at 0 K.", "Measured: C11 43.68 GPa (Brillouin scattering).", "Measured: C12 9.02 GPa (Brillouin scattering).", "Measured: C13 23.8 GPa (Brillouin scattering).", "Measured: C33 40.56 GPa (Brillouin scattering).", "Measured: C66 13.92 GPa (Brillouin scattering).", "Measured: density 3.177 g/cm³ (tetragonal, calculated from X-ray cell)."], "ground_state": {"method": "r²SCAN", "program": "dft", "energy_above_hull_meV_per_atom": 0, "magnetic_order": "none"}, "notes_on_the_results": {"notes": ["The remaining notes are on the crystal's structure and ground state.", "Learned potentials relaxed some other structures of this formula and put them higher, and DFT didn't calculate them, so one may still be lower."]}, "run_times": {"this_property": ["r²SCAN relaxation in a fixed cell for the elastic constants, 3 runs (6 atoms, 5×5×5 k-mesh): from 7 s (2 steps) to 16 s (5 steps) on 4 vCPUs (AMD EPYC), summing to 38 s.", "r²SCAN relaxation in a fixed cell for the elastic constants, 2 runs (6 atoms, 5×5×5 k-mesh, 5 steps): 10 to 11 s each on 16 vCPUs (AMD EPYC).", "Together these used 8.1 vCPU-minutes."]}}